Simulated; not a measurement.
{"formula": "In3PO4", "space_group": "P6_3", "property": "point defect", "of": {"defect": "C on O's site", "site": ["O", "2b", "1/3", "2/3", 0.1896]}, "method": {"name": "HSE06 supercell at one k-point, with the atoms held where r²SCAN left them after a search in PBEsol, and corrected for its size", "program": "VASP 6.6.1, with our DFT code for the band gap and the permittivities, and pydefect 0.10.1 for the correction", "known_error": "Only two deep acceptors' levels were checked, which were 0.06 and 0.13 eV deeper than measured; it binds localised holes less deeply than our study in r²SCAN, by up to 2 eV in the widest gaps."}, "notes": ["Each charge's spin was chosen at a k-point that splits degenerate levels, and in PBEsol unless another came close there, so a higher one may be the true one. Only the nearest neighbours are listed, so longer bonds may be left out.", "The remaining notes are on the crystal's structure and ground state.", "The gap of an oxide of Zn, Cd, In or tetravalent Sn in r²SCAN is often half the real one."], "caution": "Some of these results are doubtful; see the notes after them.", "structure": {"cell": {"a": 8.324, "c": 4.835}, "sites": [["In", "6c", 0.0871, 0.351, 0], ["P", "2b", "1/3", "2/3", 0.5107], ["O", "2b", "1/3", "2/3", 0.1896], ["O", "6c", 0.1319, 0.5513, 0.6177]], "relaxed_in": "r²SCAN", "starting_structure": "a calculated one, made by putting other elements into a structure from the Materials Project or the Crystallography Open Database and relaxing it with the learned potential PET-OMat"}, "values": {"host_band_gap_eV": 1.18}, "ground_state": {"method": "r²SCAN", "program": "our DFT code", "energy_above_hull_meV_per_atom": 51, "magnetic_order": "none"}, "notes_on_the_results": {"notes": ["Charges from +2 to −2 were calculated, in a supercell of 48 atoms whose images lie 9.6 Å apart. There, at one mean-value k-point, away from Γ, VASP relaxed 16 defect structures with PBEsol, and then, with r²SCAN, the best at each charge that the defect held. A relaxation stops, often at its first step in the second functional, once it is predicted to gain under 4 meV more in the first or 8 meV in the second, and that gain is counted. One that runs out of steps may have up to 50 meV left. The size correction (after Kumagai and Oba) uses a static permittivity of 19.4 to 19.8 by axis. Of two sites it is on the one that is lowest at a charge of −2, by 0.05 eV in PBEsol. Its other charges were started only there, and on another site its levels may differ.", "VASP then ran HSE06 on five of the defect's structures and on the perfect cell, with the atoms held. Those are the states that were stable in r²SCAN or might become so, and the hybrid hasn't tested any other charge. The valence-band top is the perfect cell's highest level, moved by r²SCAN's step from its k-point to the true top, and the gap of 1.2 eV is HSE06's by our DFT code.", "A carrier is widely spread in the hybrid. In so small a cell its exchange with itself and the size correction then make its level too deep, so that isn't settled.", "A charge of +1 isn't counted, since its last carriers are probably the band's own, which only so small a cell holds near the defect.", "As the Fermi level rises through the gap, the defect's charge seems to go from +1 to 0, then −1, then −2. (+1/0) isn't settled, and came out 0.11 eV above the valence-band top and 1.07 eV below the conduction-band bottom. (0/−1) lies 0.32 eV above the valence-band top and 0.87 eV below the conduction-band bottom. (−1/−2) lies 0.70 eV above the valence-band top and 0.49 eV below the conduction-band bottom.", "Counting from the valence-band top, the study from r²SCAN's energies, in the same gap, has (0/−1) unsettled at 0.15 eV; (−1/−2) at 0.81 eV. That study's energy at a charge of −1 isn't plain r²SCAN's, whose self-interaction tends to spread a carrier. The trapped hole's energy is taken from its orbital, as calculated in the same structure without that carrier.", "At a charge of −2, it has 1 P at 1.68 Å and 3 In at 2.29 Å, where O had 1 P at 1.55 Å. At a charge of −1, with one unpaired electron and 45% of the atoms' spin on two In and one C, it has 1 P at 1.70 Å and 3 In at 2.26 to 2.30 Å, where O had 1 P at 1.55 Å. At a charge of 0, with two unpaired electrons and 58% of the atoms' spin on one C and three In, it has 1 P at 1.72 Å and 3 In at 2.25 to 2.30 Å, where O had 1 P at 1.55 Å. At a charge of +1, with one unpaired electron and 62% of the atoms' spin on two In and one C, it has 1 P at 1.73 Å and 3 In at 2.27 Å, where O had 1 P at 1.55 Å.", "At a charge of +1 a carrier has a wide orbital, which in so small a cell gains up to 0.15 eV too much by exchange with itself, so it may be bound that much less. With self-interaction taken out, the study in r²SCAN traps a hole 0.81 eV from the valence-band top, at a charge of −1. Methods can differ by half an eV or more on such a carrier, even on one structure."]}, "run_times": {"this_property": ["Our DFT code, r²SCAN single point (16 atoms, 45 k-points): 10 s on 4 vCPUs (Intel Xeon).", "Our DFT code, HSE06 single point with band energies (16 atoms, 96 k-points, bands at 4 k-points): 3.0 min on 16 vCPUs (AMD EPYC).", "Our DFT code, r²SCAN single point with band energies (16 atoms, 96 k-points, bands at 4 k-points): 21 s on 4 vCPUs (AMD EPYC).", "Our DFT code, r²SCAN DFPT Γ-point phonons, permittivity and Born charges with their ground state (16 atoms, 96 k-points, further k-points of its own for the field's response): 85 s on 16 vCPUs (AMD EPYC).", "pydefect, finite-size charge corrections, 24 runs: 2 to 4 s each on 4 vCPUs, summing to 52 s.", "Its runs, timed or not, include those on the perfect crystal, and the semilocal search for the defect's structures."]}}